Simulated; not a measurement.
{"formula": "CaVO2", "space_group": "R-3m", "property": "electric field gradients and quadrupole couplings", "method": {"name": "r²SCAN+U (U = 1 eV on V)", "program": "dft", "known_error": "In our tests on 74 crystals, none a known magnet or with a U, 83 quadrupole couplings lay typically 10% from the measured ones, but small ones can be far off, and in four salts with nearly degenerate d orbitals Fe's Mössbauer splittings were mostly 1.6 to 3 times too large."}, "notes": ["The gradients are for atoms at rest. Vzz is the tensor's principal value of largest size. A coupling is the size of eQVzz/h, for the isotope's tabulated quadrupole moment Q (Stone, IAEA, INDC(NDS)-0833, 2021).", "The gradients are those of the magnetic state, whose order, uneven filling of the orbitals or slight distortion can give a site a gradient or an asymmetry that the structure's symmetry forbids. Where it makes a site's atoms differ, the largest is given. An NQR line leaves out the hyperfine field of that order, which would split it.", "The remaining notes are on the crystal's structure and ground state.", "In our tests on oxides, the gap in r²SCAN with a U missed measured ones by 0.5 eV on average, and was about as often too wide as too narrow.", "r²SCAN+U can choose the wrong magnetic order, or give one to a crystal that really has none."], "caution": "The crystal's structure or ground state is in some doubt; see the notes after the results.", "values": {"sites": {"Ca": {"Vzz_1e21_V_per_m2": -1.33, "asymmetry": 0.03, "isotope": "43Ca", "quadrupole_coupling_size_MHz": 1.31, "highest_NQR_line_MHz": 0.281}, "V": {"Vzz_1e21_V_per_m2": 0.9, "asymmetry": 0.24, "Vzz_axis": "along c", "isotope": "51V", "quadrupole_coupling_size_MHz": 1.13, "highest_NQR_line_MHz": 0.241}, "O": {"Vzz_1e21_V_per_m2": -0.75, "asymmetry": 0.2, "isotope": "17O", "quadrupole_coupling_size_MHz": 0.466, "highest_NQR_line_MHz": 0.139}}}, "structure": {"cell": {"a": 3.229, "c": 15.419}, "sites": [["Ca", "3a", 0, 0, 0], ["V", "3b", 0, 0, 0.5], ["O", "6c", 0, 0, 0.2422]], "relaxed_in": "r²SCAN+U (U = 1 eV on V)", "starting_structure": "a calculated one from the Open Quantum Materials Database"}, "ground_state": {"method": "r²SCAN+U", "program": "dft", "energy_above_hull_meV_per_atom": 26, "magnetic_order": "antiferromagnetic"}, "notes_on_the_results": {"notes": ["By Löwdin's projections, V's d orbitals hold 3.58 electrons, and dxy + dx²−y² − (dxz + dyz)/2 − dz² is −0.09, with z along the axis of Vzz. These counts move charge from anions to cations, so they compare only between sites with like neighbours, and to about 0.03 electron. A positive imbalance makes Vzz more positive, but uneven p orbitals, which aren't counted, often outweigh it.", "The remaining notes are on the crystal's structure and ground state.", "The lowest calculated mixture of competing phases rests on the fitted energy of V, with which that metal's compounds are usually off by 0.1 eV for each of its atoms, and seldom by over 0.3. Alloys and other metal-rich compounds of V are left out in r²SCAN+U, and one of them might lower the mixture.", "In rougher runs, whose k-points may differ, another magnetic order has nearly the lowest one's energy, and a gap in r²SCAN+U that is about 0.4 eV narrower.", "A non-collinear magnetic order, of which none was calculated, is likely to be lower.", "In its magnetic order, a distortion strains the crystal by up to 0.4% and shifts atoms by up to 0.03 Å, which is averaged out in the structure that is given."]}, "run_times": {"this_property": ["r²SCAN+U single point with electric field gradients (16 atoms, 216 k-points, spin-polarised): 21 s on 16 vCPUs (AMD EPYC).", "r²SCAN+U single point (16 atoms, 216 k-points, spin-polarised): 27 s on 16 vCPUs (AMD EPYC).", "Together these used 13 vCPU-minutes."]}}